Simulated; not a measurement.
{"material": "amorphous Hf₅₆Zr₃₉Ti₅ oxide", "nominal_atomic_percent": {"Hf": 18.67, "O": 66.67, "Ti": 1.67, "Zr": 13.0}, "how_its_cells_were_made": "The learned potential PET-MAD-S 1.6 cooled 6 melts of about 100 atoms (starting temperature 4300 to 4500 K) at 94 to 290 K/ps, with its pressure corrected to DFT's, to 45% of their starting temperature, and then to 300 K in a few ps. VASP, in r²SCAN+rVV10 without spin, then relaxed each glass's atoms and volume at 0 K. Springs kept the hot anions from pairing. So fast a quench leaves more disorder than a real glass has, and the composition may really crystallise or unmix.", "cell": "Number 1 of 6. One cell's values scatter about the glass's.", "atoms_in_the_cell": {"Hf": 19, "O": 68, "Ti": 2, "Zr": 13}, "structure": {"method": "A learned potential's quench, last relaxed in r²SCAN+rVV10 by our DFT code.", "cubic_cell_side_angstrom": 10.761, "positions_angstrom": {"Hf": [[5.34, 6.75, 0.09], [8.2, 7.02, 6.17], [2.64, 10.03, 3.64], [6.63, 9.25, 3.67], [8.31, 7.62, 9.57], [4.09, 7.53, 7.62], [4.32, 7.24, 4.26], [0.35, 4.4, 7.14], [3.96, 0.69, 8.63], [8.93, 10.51, 8.63], [7.6, 2.3, 2.69], [2.43, 1.09, 0.76], [9.56, 9.91, 5.37], [0.28, 2.39, 2.82], [3.42, 3.98, 9.03], [1.11, 9.64, 8.59], [9.13, 10.18, 1.6], [5.08, 1.64, 4.89], [0.18, 2.29, 9.55]], "O": [[3.23, 2.9, 1.46], [8.18, 9.65, 10.59], [3.62, 5.32, 3.55], [6.54, 5.96, 6.26], [8.85, 9.45, 3.43], [1.38, 2.87, 4.85], [8.47, 6.14, 4.38], [7.03, 10.44, 2.06], [9.34, 1.29, 2.08], [6.21, 10.71, 4.89], [9.26, 3.43, 3.35], [8.22, 0.39, 6.71], [0.84, 6.3, 7.74], [8.53, 6.2, 8.04], [0.04, 2.32, 7.33], [2.15, 4.85, 10.32], [5.11, 8.31, 6.0], [5.48, 1.97, 2.83], [9.81, 6.81, 10.68], [2.31, 0.44, 7.5], [1.0, 5.45, 5.38], [6.24, 7.21, 3.44], [5.07, 0.99, 6.91], [4.59, 9.2, 3.5], [9.93, 8.73, 8.83], [1.46, 6.69, 1.11], [2.64, 10.28, 9.92], [4.69, 9.52, 8.25], [3.76, 7.27, 9.63], [7.62, 8.92, 8.03], [2.36, 3.9, 7.3], [10.71, 9.03, 1.48], [6.35, 6.91, 9.11], [6.79, 4.07, 2.08], [7.23, 2.31, 4.69], [1.39, 8.08, 9.82], [0.22, 7.09, 3.59], [6.97, 4.1, 9.91], [0.94, 9.94, 4.91], [0.02, 0.25, 9.7], [4.48, 0.92, 0.22], [3.36, 6.37, 5.96], [10.02, 1.19, 4.86], [3.23, 0.77, 4.82], [10.57, 10.45, 7.12], [6.96, 1.81, 0.57], [4.93, 2.64, 9.24], [2.29, 8.45, 7.22], [2.5, 8.05, 4.16], [4.56, 3.43, 5.51], [3.87, 6.94, 1.59], [7.37, 3.13, 7.52], [9.44, 5.78, 2.1], [1.55, 0.89, 2.73], [9.51, 4.28, 5.91], [7.25, 6.97, 0.82], [2.34, 2.11, 9.54], [4.59, 4.8, 0.35], [2.82, 9.97, 1.64], [7.65, 8.83, 5.49], [10.6, 4.26, 9.11], [6.65, 0.46, 9.04], [5.13, 8.83, 0.35], [1.03, 4.33, 2.66], [0.63, 2.29, 0.76], [8.92, 1.81, 9.33], [10.07, 7.98, 5.97], [4.59, 5.34, 8.13]], "Ti": [[7.17, 2.43, 9.3], [10.64, 7.25, 1.81]], "Zr": [[6.22, 9.98, 6.88], [6.63, 5.09, 8.01], [5.22, 2.91, 0.93], [10.24, 5.16, 3.99], [2.76, 5.07, 1.64], [6.17, 10.49, 0.18], [2.88, 8.42, 0.37], [8.68, 2.38, 6.03], [7.52, 5.88, 2.52], [1.27, 7.5, 5.71], [0.67, 6.17, 9.73], [1.21, 1.08, 5.94], [2.91, 4.36, 5.23]]}}, "density": {"method": "The volume that VASP's r²SCAN+rVV10 gave after the learned potential's quench.", "known_error": "It was 4% from the measured density (root mean square) in 45 oxide glasses and dense films.", "g_per_cm3": 7.68}, "thermal_conductivity": {"method": "Calculated by the harmonic theory of Allen and Feldman, in r²SCAN+rVV10 without spin, by our plane-wave PAW DFT code. That relaxed the cell's atoms again at its volume, to 0.003 eV/Å, and found its force constants by perturbation theory, at 500 eV and Γ. They were interpolated to 4×4×4 wavevectors, with the long-ranged forces of the Born charges. A mode's diffusivity sums its couplings to the others by the heat flux, and we gave that sum's delta function a Gaussian's standard deviation of 1.1 meV, which is four spacings of the lower half of the modes. The modes have Bose–Einstein statistics, and the structure is frozen at every temperature. Anharmonicity, the long free paths of sound waves, any electrons' heat and a film's interfaces are left out.", "known_error": "It usually reads low, and it failed its check on films. For about 55 bulk oxide glasses at room temperature, it gave a median 0.8 of the measured value, and 0.65 to 1.1 for eight in ten. About a quarter of those were measured as diffusivities, which we multiplied by our own heat capacities. For 19 oxide and nitride films the median was 0.8 too, but that range was 0.5 to 1.6, and it predicted the changes between one laboratory's films no better than assuming none. In–Zn and In–Ga–Zn oxides read 0.45 to 0.75, and no oxide of Hf or Zr could be checked. Other temperatures are nearly unchecked, and the cold values can be much lower still, as Si₃N₄'s was at 100 K.", "at_300_k_w_per_m_k": 0.892, "along_x_y_and_z_at_300_k_w_per_m_k": [0.917, 0.89, 0.868], "by_temperature_w_per_m_k": {"100 K": 0.421, "150 K": 0.596, "200 K": 0.728, "250 K": 0.823, "300 K": 0.892, "400 K": 0.977, "500 K": 1.02, "600 K": 1.05}}, "dielectric_response": {"method": "Perturbation theory in r²SCAN+rVV10 by our DFT code, on a shifted 2×2×2 mesh, with the ions' part from the harmonic modes at Γ. One soft mode can dominate that part in a cell.", "known_error": "These weren't themselves checked against measurements. In 356 oxide cells both constants were a median 2% above those of a method in VASP, whose static constant erred by about 25% against measured oxides. That one was 1.6 to 1.8 times too high for five of nine films with much La or Zr, and only 0.4 to 0.6 of the four highest measured constants, those of Nb₂O₅, SrTa₂O₆, LaLuO₃ and a bismuth borate.", "electronic_dielectric_constant": 4.61, "static_dielectric_constant": 22.5, "mean_born_charges_e": {"Hf": 5.09, "O": -2.56, "Ti": 4.78, "Zr": 5.2}}, "notes_on_the_results": {"remarks": ["1 of the 6 melts showed Bragg peaks at first, and ended amorphous only when cooled again, faster."]}, "run_times": ["r²SCAN+rVV10 relaxation, perturbation theory with a field and Allen–Feldman sums in our DFT code (102 atoms): 822 s on 16 vCPUs (AMD EPYC)."]}